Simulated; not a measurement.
{"formula": "Rb2Se3", "space_group": "Cmc2_1", "property": "dielectric response", "method": {"name": "r²SCAN perturbation theory for the field, and r²SCAN+rVV10 finite displacements for the vibrations, at 0 K", "program": "dft", "known_error": "In our tests against measurements, in r²SCAN, electronic permittivities of main-group and closed-shell compounds were typically 4% too high (65 crystals), and static ones under 20 were 4% off (85, mostly measured at room temperature)."}, "notes": ["In our tests on crystals that have gaps under 1.5 eV and no Pb or Bi, the electronic permittivity was up to 40% off.", "The indices and the reflectance, at normal incidence, hold well below the gap and above the vibrations, and the polarisability is by Clausius and Mossotti's relation. A single permittivity is a mean over directions, and the single index and the reflectance follow from the mean electronic permittivity. The principal indices are listed lowest first, and the birefringence is their spread.", "Tensors have x along a and y in the plane of a and b, and a Born tensor is that of the atom at its site's listed position, with a row for each direction of the field. An element's sites are numbered in the structure's order.", "The listed frequencies are harmonic, at Γ and transverse, with each degenerate set given once. Stability away from Γ wasn't calculated.", "The static permittivity is for a cell that keeps its shape, so it leaves out any part from a piezoelectric strain."], "caution": "Some of these results are doubtful; see the notes after them.", "structure": {"cell": {"a": 7.766, "b": 10.853, "c": 7.838}, "sites": [["Rb", "4a", 0, 0.0802, 0], ["Rb", "4a", 0, 0.402, 0.2209], ["Se", "4a", 0, 0.2893, 0.6699], ["Se", "8b", 0.2411, 0.3377, 0.8473]], "relaxed_in": "r²SCAN+rVV10", "starting_structure": "a measured one from the Crystallography Open Database"}, "values": {"static_permittivity": 7.62, "electronic_permittivity": 5.08, "ionic_permittivity": 2.54, "refractive_index": 2.25, "principal_refractive_indices": [1.867, 2.265, 2.575], "birefringence": 0.708, "reflectance_below_the_gap": 0.149, "electronic_polarisability_Å3_per_formula_unit": 22.7, "static_permittivity_tensor": [[10.1, 0, 0], [0, 5.38, 0], [0, 0, 7.41]], "electronic_permittivity_tensor": [[6.63, 0, 0], [0, 3.48, 0], [0, 0, 5.13]], "born_charges_e": [{"site": "Rb1", "mean": 1.19, "tensor": [[1.25, 0, 0], [0, 1.28, 0.09], [0, 0.04, 1.06]]}, {"site": "Rb2", "mean": 1.12, "tensor": [[0.9, 0, 0], [0, 1.28, 0.08], [0, 0.08, 1.18]]}, {"site": "Se1", "mean": 0.55, "tensor": [[1.93, 0, 0], [0, -0.52, 0.6], [0, 0.91, 0.24]]}, {"site": "Se2", "mean": -1.43, "tensor": [[-2.04, -0.47, -0.79], [-0.18, -1.02, -0.13], [-0.44, -0.27, -1.24]]}], "infrared_active_frequencies_cm-1": [41, 44, 57, 63, 70, 75, 76, 77, 84, 88, 90, 97, 106, 111, 116, 122, 131, 136, 236, 246, 251], "permittivity_that_each_adds": [0.0, 0.07, 0.54, 0.0, 0.23, 0.0, 0.07, 0.09, 0.3, 0.06, 0.18, 0.06, 0.09, 0.36, 0.08, 0.0, 0.04, 0.04, 0.28, 0.05, 0.01], "other_optical_frequencies_cm-1": [42, 57, 63, 80, 98, 243], "highest_polar_longitudinal_frequency_cm-1": 252}, "ground_state": {"method": "r²SCAN+rVV10", "program": "dft", "energy_above_hull_meV_per_atom": 0, "magnetic_order": "none"}, "notes_on_the_results": {"notes": ["The least direct gap is only 1.08 eV in r²SCAN+rVV10, whose gaps are usually too narrow, so the electronic permittivity and the figures that grow with it may be too large. In our tests r²SCAN's ε∞ was 7% above measurement in GaAs, but 29% in Cu₂O, whose band edge has d states.", "Of the 2.54 that the ions add to the mean permittivity, 0.54 comes from the vibration at 57 cm⁻¹ (kinetic energy 65% Se and 35% Rb), 0.36 from that at 111 cm⁻¹ (57% Rb and 43% Se) and 0.30 from that at 84 cm⁻¹ (53% Rb and 47% Se). The polar vibrations' mean frequency, weighted by what each adds and taken over inverse squares, is 82 cm⁻¹. That leaves out those under 57 cm⁻¹, which together add only 0.07.", "The lowest optical vibration's kinetic energy is 58% Se and 42% Rb, and the highest one's 100% Se.", "The remaining notes are on the crystal's structure and ground state.", "At its size, the gap in r²SCAN+rVV10 is typically 20 to 40% too narrow, by our tests, and can be under half the real one."]}, "run_times": {"this_property": ["r²SCAN+rVV10 finite-difference Γ-point phonons with their ground state (10 atoms, 72 k-points): 89 s on 16 vCPUs (AMD EPYC).", "r²SCAN DFPT permittivity and Born charges with their ground state (10 atoms, 72 k-points, further k-points of its own for the field's response): 48 s on 16 vCPUs (AMD EPYC).", "Together these used 37 vCPU-minutes."]}}